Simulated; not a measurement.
{"series": "Interstitial C at the interface, for amorphous HfO₂ between electrodes, by the electrode", "what_changes": "the electrode", "about": "These values are gathered from the members' own records, and the series may have further members that aren't given here. A pair of members is compared in the methods that have both. The methods disagree on it if two put it in opposite orders, each by more than any stated margin, and it's otherwise too close to tell if one is within that margin. Signs are counted likewise. A percentage is null where the mean size is within the margin. Agreement between methods doesn't show that they're right.", "quantities": [{"quantity": "the formation energy at the electrode's Fermi level, with atoms from their elements, in eV", "methods_and_checks": ["Plane-wave PAW DFT, with waves that fade out about a cutoff of 510 eV and end at 561, a shifted 2×2×1 k-mesh and 0.2 eV of Gaussian smearing, extrapolated to none. The meta-GGA r²SCAN relaxed all the atoms, and so did the screened hybrid HSE06 for a defect that was put over 3.5 Å into the oxide. The other values, with the meta-GGA LAK's and the GGA PBEsol's, are single points on r²SCAN's structures. Each functional's last run had a search for lower electronic states, and a free spin unless a note says otherwise. A hybrid gives the oxide the widest gap of these, and is the least suited to the metal. Against 10 measured barriers for electrons, in stacks with stoichiometric interfaces, HSE06 was 1.34 eV off on average (42% of their size), mostly too low. That failed our check, as it did no better between like cases than predicting no change. Against 8 measured barriers for electrons, in stacks with oxidised interfaces, HSE06 was 0.80 eV off on average (25% of their size), mostly too low. That failed our check, as it did no better between like cases than predicting no change. A defect's shift of the barrier had the measured sign in 9 of 9 cases in HSE06, as a median over sites, though 7 of those medians were under 0.1 eV. No formation energy or size of a shift was checked. The members also differ in their sites' own bonding. Each stack has its own density, of 6 to 11 × 10¹³ defects per cm², and no energy is corrected to a lone defect."], "members": [{"member": "Ru(0001), 1.0 Å from the electrode's outer plane at interface 1", "note": "The defect's forces on r²SCAN's structure reach 0.6 eV/Å in HSE06, so a relaxation of its own would lower that energy. With a free spin HSE06 makes a false magnet of this electrode (0.26 μB on its average atom), so its values here have no spin. ", "HSE06": 0.01, "LAK": 0.45, "r²SCAN": 0.1, "PBEsol": 0.01}, {"member": "TiN(001) with 5.2 more O per nm², in the electrode's outer plane at interface 1", "note": "In r²SCAN Ti124 has left its site, in the electrode's outer plane at interface 1, for a place 2.2 Å away and 1.9 Å from the electrode's outer plane at interface 1. So the values are of the defect together with that rearrangement. In r²SCAN the bonding also changed over 5 Å from the defect (Hf176–O223, Hf176–O292, Hf134–O219 and Hf211–O253), which is particular to this model, and the bands' shifts include that dipole. Atoms there moved by up to 1.0 Å, so in another cell the energy could differ by half an eV or more. In r²SCAN this glass's bands lie about 0.3 eV higher in its middle than near its faces, which a charged defect feels, and which the given edges average out. ", "HSE06": 2.21, "LAK": 2.27, "r²SCAN": 2.12, "PBEsol": 2.14}, {"member": "TiN(001), in the electrode's outer plane at interface 1", "HSE06": 1.8, "LAK": 2.08, "r²SCAN": 1.9, "PBEsol": 1.75}], "agreement": {"margin": 0.05, "all methods": {"on_each_member's_sign": {"agree": 2, "disagree": 0, "too_close_to_tell": 1}, "on_each_pair's_order": {"agree": 3, "disagree": 0}}, "LAK against HSE06": {"on_each_member's_sign": {"agree": 2, "disagree": 0, "too_close_to_tell": 1}, "on_each_pair's_order": {"agree": 3, "disagree": 0}, "mean_difference": 0.26, "mean_absolute_difference_as_percent_of_the_mean_size": 19.4, "mean_absolute_difference_in_changes_between_members_as_percent_of_their_mean_size": 17.3}, "r²SCAN against HSE06": {"on_each_member's_sign": {"agree": 2, "disagree": 0, "too_close_to_tell": 1}, "on_each_pair's_order": {"agree": 3, "disagree": 0}, "mean_difference": 0.0333, "mean_absolute_difference_as_percent_of_the_mean_size": 7.0, "mean_absolute_difference_in_changes_between_members_as_percent_of_their_mean_size": 8.6}, "PBEsol against HSE06": {"on_each_member's_sign": {"agree": 2, "disagree": 0, "too_close_to_tell": 1}, "on_each_pair's_order": {"agree": 3, "disagree": 0}, "mean_difference": -0.04, "mean_absolute_difference_as_percent_of_the_mean_size": 3.0, "mean_absolute_difference_in_changes_between_members_as_percent_of_their_mean_size": 3.2}}}, {"quantity": "the shift of the electron barrier at the nearer interface, scaled in proportion to 10¹⁴ defects per cm², in eV", "methods_and_checks": ["Plane-wave PAW DFT, with waves that fade out about a cutoff of 510 eV and end at 561, a shifted 2×2×1 k-mesh and 0.2 eV of Gaussian smearing, extrapolated to none. The meta-GGA r²SCAN relaxed all the atoms, and so did the screened hybrid HSE06 for a defect that was put over 3.5 Å into the oxide. The other values, with the meta-GGA LAK's and the GGA PBEsol's, are single points on r²SCAN's structures. Each functional's last run had a search for lower electronic states, and a free spin unless a note says otherwise. A hybrid gives the oxide the widest gap of these, and is the least suited to the metal. Against 10 measured barriers for electrons, in stacks with stoichiometric interfaces, HSE06 was 1.34 eV off on average (42% of their size), mostly too low. That failed our check, as it did no better between like cases than predicting no change. Against 8 measured barriers for electrons, in stacks with oxidised interfaces, HSE06 was 0.80 eV off on average (25% of their size), mostly too low. That failed our check, as it did no better between like cases than predicting no change. A defect's shift of the barrier had the measured sign in 9 of 9 cases in HSE06, as a median over sites, though 7 of those medians were under 0.1 eV. No formation energy or size of a shift was checked. The members also differ in their sites' own bonding. Each stack has its own density, of 6 to 11 × 10¹³ defects per cm², and no energy is corrected to a lone defect."], "members": [{"member": "Ru(0001), 1.0 Å from the electrode's outer plane at interface 1", "note": "The defect's forces on r²SCAN's structure reach 0.6 eV/Å in HSE06, so a relaxation of its own would lower that energy. With a free spin HSE06 makes a false magnet of this electrode (0.26 μB on its average atom), so its values here have no spin. ", "HSE06": 0.11, "LAK": 0.1, "r²SCAN": 0.1, "PBEsol": 0.09}, {"member": "TiN(001) with 5.2 more O per nm², in the electrode's outer plane at interface 1", "note": "In r²SCAN Ti124 has left its site, in the electrode's outer plane at interface 1, for a place 2.2 Å away and 1.9 Å from the electrode's outer plane at interface 1. So the values are of the defect together with that rearrangement. In r²SCAN the bonding also changed over 5 Å from the defect (Hf176–O223, Hf176–O292, Hf134–O219 and Hf211–O253), which is particular to this model, and the bands' shifts include that dipole. Atoms there moved by up to 1.0 Å, so in another cell the energy could differ by half an eV or more. In r²SCAN this glass's bands lie about 0.3 eV higher in its middle than near its faces, which a charged defect feels, and which the given edges average out. ", "HSE06": -0.09, "LAK": -0.07, "r²SCAN": -0.07, "PBEsol": -0.05}, {"member": "TiN(001), in the electrode's outer plane at interface 1", "HSE06": 0.2, "LAK": 0.2, "r²SCAN": 0.19, "PBEsol": 0.17}], "agreement": {"margin": 0.02, "all methods": {"on_each_member's_sign": {"agree": 3, "disagree": 0}, "on_each_pair's_order": {"agree": 3, "disagree": 0}}, "LAK against HSE06": {"on_each_member's_sign": {"agree": 3, "disagree": 0}, "on_each_pair's_order": {"agree": 3, "disagree": 0}, "mean_difference": 0.00333, "mean_absolute_difference_as_percent_of_the_mean_size": 7.5, "mean_absolute_difference_in_changes_between_members_as_percent_of_their_mean_size": 10.3}, "r²SCAN against HSE06": {"on_each_member's_sign": {"agree": 3, "disagree": 0}, "on_each_pair's_order": {"agree": 3, "disagree": 0}, "mean_difference": 0.0, "mean_absolute_difference_as_percent_of_the_mean_size": 10.0, "mean_absolute_difference_in_changes_between_members_as_percent_of_their_mean_size": 10.3}, "PBEsol against HSE06": {"on_each_member's_sign": {"agree": 3, "disagree": 0}, "on_each_pair's_order": {"agree": 3, "disagree": 0}, "mean_difference": -0.00333, "mean_absolute_difference_as_percent_of_the_mean_size": 22.5, "mean_absolute_difference_in_changes_between_members_as_percent_of_their_mean_size": 24.1}}}]}